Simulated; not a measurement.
{"formula": "Li4CaB10O16(OH)4", "space_group": "Pnc2", "property": "point defect", "of": {"defect": "Sm on Ca's site"}, "method": {"name": "r²SCAN supercell at one k-point, searched from several starting structures in PBEsol, corrected for its size, and set against HSE06's band edges, with the 4f electrons of Sm held in the core, as many as Sm³⁺ has", "program": "VASP 6.6.1, with our DFT code for the band edges and the permittivity, and pydefect 0.10.1 for the correction", "known_error": "This sort of defect wasn't checked systematically, but donors' levels deeper than 0.1 eV were 0.4 eV from measured ones on average, and anion vacancies' 0.6 eV; any level at which the 4f shell of Sm gains or loses an electron is missing, and so is any charge that needs one; formation energies were 0.5 eV off for Schottky and Frenkel pairs, nearly all in halides, and a like calculation of neutral oxygen vacancies was 0.8 eV off."}, "notes": ["Charges from +1 to −3 were calculated, in a supercell of 156 atoms whose images lie 12.1 Å apart. There, at one mean-value k-point, away from Γ, VASP relaxed 22 defect structures with PBEsol, and then, with r²SCAN, the best at each charge that the defect held. A relaxation stops, often at its first step in the second functional, once it is predicted to gain under 4 meV more in the first or 8 meV in the second, and that gain is counted. One that runs out of steps may have up to 50 meV left. The size correction (after Kumagai and Oba) uses a static permittivity of 6.5 to 8.6 by axis.", "This Sm has its usual valence at a charge of +1, so at −1 and −2 the last electrons may be trapped on the host's atoms beside it. Only the nearest neighbours are listed, so longer bonds may be left out.", "The remaining notes are on the crystal's structure and ground state.", "The gap in r²SCAN is typically 20 to 30% too narrow, by our tests."], "caution": "Some of these results are doubtful; see the notes after them.", "values": {"stable_charges": null, "transition_levels": null, "formation_energy_with_fermi_level_at_valence_band_top_eV": null, "formation_energy_with_fermi_level_in_mid_gap_eV": null}, "structure": {"cell": {"a": 8.284, "b": 8.793, "c": 9.335}, "sites": [["Li", "4c", 0.1767, 0.057, 0], ["Li", "4c", 0.3246, 0.5464, 0.1907], ["Ca", "2a", 0, 0, 0.372], ["H", "4c", 0.3194, 0.1211, 0.3649], ["H", "4c", 0.3147, 0.6475, 0.7686], ["B", "2a", 0, 0, 0.7206], ["B", "2b", 0.5, 0, 0.9676], ["B", "4c", 0.0714, 0.7484, 0.608], ["B", "4c", 0.1821, 0.225, 0.752], ["B", "4c", 0.3165, 0.7231, 0.4516], ["B", "4c", 0.4304, 0.2399, 0.0945], ["O", "4c", 0.0665, 0.1811, 0.1611], ["O", "4c", 0.0976, 0.5976, 0.1191], ["O", "4c", 0.1016, 0.0932, 0.8077], ["O", "4c", 0.1779, 0.6606, 0.5354], ["O", "4c", 0.2193, 0.1753, 0.3747], ["O", "4c", 0.2441, 0.6685, 0.8481], ["O", "4c", 0.3257, 0.1752, 0.6744], ["O", "4c", 0.3944, 0.0925, 0.0641], ["O", "4c", 0.399, 0.5996, 0.3815], ["O", "4c", 0.4277, 0.6935, 0.051]], "relaxed_in": "r²SCAN", "starting_structure": "a calculated one from the Materials Project"}, "ground_state": {"method": "r²SCAN", "program": "our DFT code", "energy_above_hull_meV_per_atom": 2, "magnetic_order": "none"}, "notes_on_the_results": {"notes": ["The band edges are HSE06's, by our DFT code, 6.9 eV apart. Aligned by the mean electrostatic potential, HSE06's valence-band top lies 0.86 eV below r²SCAN's, and its conduction-band bottom 0.39 eV above r²SCAN's, whose gap is 5.60 eV with the supercell's settings. Unless it is said below, a deep level stays put while those edges move, so its depth changes by that edge's shift.", "The defect's levels aren't settled, since at a charge of +1 and −3 a run didn't finish or didn't settle.", "The study goes on without counting those runs of the defect, so none of the numbers below is settled. The perfect crystal itself may gain by the distortion that one of the defect's states sets off. As the Fermi level rises through the gap, the defect's charge goes from +1 to −1, then −2. (+1/−1) lies 4.38 eV above the valence-band top and 2.47 eV below the conduction-band bottom. It takes more than one electron at once (negative U), and there the charge 0 lies 1.01 eV higher. (−1/−2) lies 6.63 eV above the valence-band top and 0.22 eV below the conduction-band bottom.", "At a charge of +1, it has 8 O at 2.39 to 2.52 Å and 2 H at 2.96 Å, where Ca had 8 O at 2.38 to 2.59 Å and 2 H at 2.85 Å. At a charge of −1, it has 8 O at 2.14 to 2.64 Å, where Ca had 8 O at 2.38 to 2.59 Å and 2 H at 2.85 Å (of which 2 H are now 3.17 to 4.40 Å away), and one H atom has moved 1.9 Å away from the defect's site. At a charge of −2, with one unpaired electron and 71% of the atoms' spin on one B and one Sm, it has 8 O at 2.21 to 2.70 Å, where Ca had 8 O at 2.38 to 2.59 Å and 2 H at 2.85 Å (of which 2 H are now 3.17 to 4.46 Å away), and one H atom has moved 1.9 Å away from the defect's site.", "Formation energy, not settled: 1.31 eV with the Fermi level in mid-gap (−2.12 eV at the valence-band top and −0.44 eV at the conduction-band bottom), under the conditions of growth that favour the defect most, with chemical potentials, counted from the elements at 0 K, of −7.49 eV for Sm and −5.70 eV for Ca, in equilibrium with H₂ gas at 1000 K and 1 bar, solid CaB₃O₅(OH) from the Materials Project and solid SmB₃O₆ from the Materials Project. Where the energy is below zero, the defect would form until it had moved the Fermi level. These energies put the crystal 2 meV per atom above its competing phases of other formulas, which is within the functional's error, so it is taken as level with them, which narrows the chemical potentials' range or fixes them.", "At a charge of −2 the defect can capture a hole from the valence-band top, which frees 6.63 eV. Its luminescence isn't settled, since its levels aren't, so these numbers are only for information. The atoms then move, by 3.3 amu^½ Å in mass-weighted distance, and give 2.47 eV to phonons, so the emission peaks at 4.16 eV. Of that relaxation, 0.48 eV is the correction for the cell's size, mostly for the ions' polarisation beyond it. The motion and its forces are only those within the cell. By the forces that set off that motion, the phonons' mean energy is 93 meV, and so the Huang–Rhys factor is 27. That makes the band 1.13 eV wide at half its height in the cold, and 1.16 eV at 300 K. The two states' parabolas cross 1.8 eV up, which is the classical barrier to capture without light. Any error in HSE06's gap passes into these energies.", "At a charge of +1 and −3 at least one starting structure didn't settle, or rearranged the whole cell, and is left out. The 4f electrons of Sm are held in the core, so any band edge, level or trapping that they would bring is left out. That near the conduction-band bottom, and at so high a charge, (−1/−2) may not lie in the gap at all, given the error of the correction for the cell's size."]}, "run_times": {"this_property": ["Our DFT code, r²SCAN single point (78 atoms, 3×3×3 k-mesh): 28 s on 16 vCPUs (Intel Xeon).", "Our DFT code, HSE06 single point (78 atoms, 8 k-points): 5.0 min on 16 vCPUs (Intel Xeon).", "Our DFT code, r²SCAN single point with band energies (78 atoms, 36 k-points, bands at 4 k-points): 17 s on 16 vCPUs (AMD EPYC).", "Our DFT code, r²SCAN DFPT Γ-point phonons, permittivity and Born charges with their ground state (78 atoms, 3×3×3 k-mesh, further k-points of its own for the field's response): 13 min on 16 vCPUs (Intel Xeon).", "pydefect, finite-size charge corrections, 23 runs: 2 to 4 s each on 4 vCPUs, summing to 54 s.", "Its runs, timed or not, include those on the perfect crystal, and any on an element, but not those behind its hull of competing phases."]}}